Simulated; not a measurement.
{"material": "amorphous Si₈₀H₂₀ at 2.196 g/cm³", "family": "covalent amorphous films", "design": {"base": "Si", "second": "H", "second_percent": 20, "third": null, "third_percent": 0, "fourth": null, "fourth_percent": 0, "packing": 98}, "nominal_atomic_percent": {"H": 20.0, "Si": 80.0}, "method": "One cell of this glass, which learned potentials quenched from the melt and DFT then relaxed. One cell's values scatter about the glass's. Springs hindered gas molecules from forming while it was hot, and where there is Si they also hinder any O from bonding to C or H. The density is an input. So fast a quench leaves far more dangling bonds than a real film has, and the composition may really crystallise or unmix. VASP then calculated the cells in r²SCAN+rVV10 at one k-point, without spin. A cell counts as relaxed if no force is over 0.15 eV/Å. A learned potential proposes how the ions follow a strain or a field, and directions in which it slides are pinned. That can leave one cell's modulus a fifth too high. The moduli are Voigt's averages, an upper bound. Neighbours are counted within 0.4 Å of the sum of their covalent radii but not across four-membered rings, and their means are over the atoms other than hydrogen. The mean bond length averages each kind of bond's median, and leaves out bonds to hydrogen. The formation energy is from the elements' crystals and molecules, whose runs had their own cutoff and k-meshes, with no correction. The electrons' responses are plain r²SCAN's. The spectrum is of independent electrons on a finer mesh, with the empty bands raised by HSE06's shift. The index is at 633 nm, from ε∞ in a finite field, with that spectrum's dispersion. A defect's absorption can pull a cell's index below √ε∞.", "check_against_measurements": {"summary": "Against measurements on deposited films, at their measured densities, this method's mean error, and its root-mean-square error in a change, were: Young's modulus 15% high and 31% (9 cases, and 4 with no value); index 31% high and 76% (10 cases, and 7 with no value); dielectric constant κ 4% low and 23% (13 cases, and 1 with no value). Over amorphous materials of all sorts, they were 1% high and 2% for 50 bond lengths, and 1% high and 13% for 53 coordination numbers. The index did no better than predicting no change. No formation energy or thermal conductivity was compared.", "properties": {"Young's modulus": {"bar": "missed, with an error in a change of 31%, against a bar of 22% and 143% for predicting no change", "least_change_taken_as_resolved": "37%"}, "dielectric constant κ": {"bar": "missed, with an error in a change of 23%, against a bar of 15% and 40% for predicting no change", "least_change_taken_as_resolved": "27%"}, "mean bond length": {"bar": "missed, with an error in a change of 2.7% among films, against a bar of 2% and 22% for predicting no change", "least_change_taken_as_resolved": "4%"}, "mean coordination number": {"bar": "missed, with an error in a change of 13% (15% among films), against a bar of 10% and 69% for predicting no change", "least_change_taken_as_resolved": "17%"}}, "failed": {"refractive index": "an error in a change of 76%, against a bar of 3.5% and 18% for predicting no change"}}, "atoms_in_the_cell": {"H": 22, "Si": 91}, "density_g_per_cm3": 2.196, "youngs_modulus_gpa": 96.675, "mean_coordination": 4.011, "mean_bond_length_angstrom": 2.332, "formation_energy_ev_per_atom": 0.228, "pressure_gpa": 2.873, "bulk_modulus_gpa": 65.354, "shear_modulus_gpa": 38.563, "failures": [], "structure_from_the_learned_potential": {"cubic_cell_side_angstrom": 12.492, "positions_angstrom": {"H": [[6.211, 4.199, 6.658], [5.427, 4.097, 3.465], [8.047, 3.492, 2.863], [7.322, 0.178, 5.634], [6.673, 2.809, 10.218], [11.472, 3.229, 2.919], [5.449, 3.663, 11.029], [6.885, 2.073, 4.891], [4.286, 0.871, 12.301], [7.53, 3.308, 7.516], [5.91, 4.787, 8.701], [8.056, 4.312, 5.574], [4.089, 9.099, 4.173], [7.294, 1.624, 0.453], [5.779, 6.385, 3.814], [10.168, 1.934, 5.018], [10.092, 1.487, 2.416], [5.084, 11.16, 4.435], [5.434, 1.76, 9.558], [8.613, 10.976, 0.218], [7.646, 12.034, 11.204], [5.289, 5.082, 0.441]], "Si": [[11.936, 0.61, 7.489], [1.183, 8.022, 4.419], [8.358, 6.689, 7.578], [0.262, 12.259, 10.625], [0.89, 10.806, 12.378], [0.572, 0.942, 2.263], [5.986, 0.537, 8.921], [11.749, 11.102, 8.85], [0.679, 2.507, 4.384], [8.545, 9.839, 6.103], [8.924, 8.177, 0.811], [2.0, 8.915, 2.483], [1.302, 0.921, 6.04], [1.526, 9.721, 5.977], [1.021, 5.299, 10.43], [10.343, 5.932, 8.476], [10.006, 6.16, 10.747], [4.34, 8.78, 2.409], [1.884, 9.213, 10.921], [1.419, 4.112, 8.461], [4.955, 0.283, 6.842], [1.268, 7.406, 9.526], [8.491, 2.41, 0.007], [1.861, 11.365, 2.144], [5.492, 10.354, 12.385], [8.259, 0.531, 8.538], [11.764, 4.071, 5.668], [10.257, 8.381, 11.361], [3.188, 10.68, 9.685], [7.941, 6.24, 1.618], [10.739, 9.566, 5.593], [11.611, 4.71, 11.603], [12.244, 2.504, 8.863], [7.655, 10.854, 3.029], [10.83, 0.433, 1.655], [12.448, 5.397, 1.162], [3.262, 7.514, 8.259], [8.421, 5.745, 5.41], [10.609, 8.954, 2.209], [4.438, 3.42, 4.36], [7.251, 8.982, 4.369], [5.121, 10.419, 6.838], [7.747, 5.611, 10.911], [2.857, 5.109, 11.816], [8.973, 12.059, 10.532], [2.864, 7.421, 12.123], [10.001, 11.105, 2.786], [10.238, 0.976, 11.964], [5.662, 12.051, 3.384], [9.816, 10.028, 9.742], [5.138, 8.727, 5.27], [10.554, 5.7, 4.521], [11.937, 9.075, 0.3], [5.059, 8.068, 11.983], [5.434, 11.131, 10.171], [4.23, 11.094, 1.78], [1.35, 11.558, 4.582], [6.238, 9.549, 8.711], [11.457, 11.487, 4.529], [7.598, 10.095, 0.859], [12.19, 7.179, 7.848], [10.411, 0.648, 5.739], [12.193, 9.412, 7.321], [4.772, 4.455, 6.45], [11.36, 7.863, 4.157], [3.2, 1.548, 11.524], [8.395, 8.967, 8.186], [5.546, 1.424, 4.808], [0.962, 7.498, 0.981], [6.623, 6.056, 8.984], [0.818, 5.469, 6.665], [4.052, 3.538, 10.596], [4.11, 6.701, 6.198], [10.828, 4.532, 2.557], [2.345, 0.313, 9.738], [5.142, 7.715, 9.593], [8.667, 2.785, 8.321], [6.258, 6.174, 0.127], [2.337, 4.032, 3.596], [10.66, 3.744, 7.73], [8.0, 3.38, 10.47], [12.005, 2.278, 11.205], [3.11, 9.724, 7.605], [8.465, 12.125, 6.407], [1.906, 4.157, 1.26], [8.77, 4.045, 1.672], [3.597, 3.403, 8.248], [2.986, 1.21, 7.635], [1.322, 2.099, 0.337], [2.249, 6.041, 4.926], [7.222, 6.754, 3.739]]}}, "structure_relaxed_by_dft": {"cubic_cell_side_angstrom": 12.492, "positions_angstrom": {"H": [[6.201, 4.254, 6.635], [5.415, 4.08, 3.45], [8.137, 3.367, 2.692], [7.23, 0.134, 5.628], [6.827, 2.437, 10.699], [11.557, 3.227, 2.944], [5.496, 3.623, 10.922], [6.856, 2.138, 5.048], [4.247, 0.861, 12.233], [7.434, 3.323, 7.553], [5.898, 4.726, 8.702], [8.028, 4.275, 5.587], [3.866, 9.593, 4.252], [7.98, 1.391, 0.509], [5.769, 6.38, 3.689], [10.092, 1.923, 4.945], [10.058, 1.52, 2.141], [5.291, 11.217, 4.514], [5.443, 1.811, 9.491], [8.639, 10.978, 0.154], [7.703, 12.296, 11.299], [5.268, 5.073, 0.494]], "Si": [[11.828, 0.636, 7.499], [1.111, 8.013, 4.446], [8.309, 6.67, 7.587], [0.194, 11.995, 10.615], [0.978, 10.76, 12.409], [0.57, 0.961, 2.235], [5.947, 0.537, 8.909], [11.611, 11.071, 8.769], [0.634, 2.502, 4.371], [8.5, 9.805, 6.1], [8.927, 8.174, 0.809], [1.954, 8.986, 2.573], [1.228, 0.924, 6.071], [1.472, 9.706, 6.016], [1.056, 5.32, 10.437], [10.294, 5.904, 8.477], [9.934, 6.165, 10.737], [4.28, 8.866, 2.762], [1.926, 9.184, 10.93], [1.391, 4.127, 8.458], [4.884, 0.254, 6.853], [1.236, 7.424, 9.511], [9.002, 2.337, 12.434], [1.889, 11.387, 2.198], [5.486, 10.362, 12.384], [8.222, 0.504, 8.481], [11.711, 4.041, 5.692], [10.273, 8.387, 11.359], [3.076, 10.737, 9.659], [8.007, 6.186, 1.599], [10.695, 9.58, 5.574], [11.624, 4.888, 11.661], [12.243, 2.513, 8.89], [7.685, 10.851, 2.99], [10.866, 0.392, 1.556], [0.007, 5.475, 1.238], [3.25, 7.539, 8.254], [8.357, 5.72, 5.421], [10.62, 8.946, 2.202], [4.422, 3.425, 4.363], [7.249, 8.964, 4.33], [5.085, 10.392, 6.751], [7.711, 5.468, 10.95], [2.906, 5.141, 11.806], [8.94, 12.096, 10.492], [2.921, 7.436, 12.142], [10.025, 11.118, 2.776], [10.697, 0.681, 11.712], [5.745, 12.112, 3.397], [9.709, 10.015, 9.753], [5.067, 8.735, 5.094], [10.508, 5.696, 4.576], [11.961, 9.074, 0.311], [5.111, 8.061, 11.957], [5.341, 11.14, 10.153], [4.279, 11.096, 1.861], [1.356, 11.553, 4.641], [6.156, 9.549, 8.668], [11.459, 11.502, 4.536], [7.616, 10.099, 0.806], [12.148, 7.141, 7.843], [10.334, 0.657, 5.704], [12.125, 9.365, 7.315], [4.755, 4.496, 6.429], [11.302, 7.853, 4.17], [3.156, 1.586, 11.502], [8.321, 8.951, 8.198], [5.538, 1.451, 4.868], [1.025, 7.55, 1.011], [6.607, 5.989, 9.009], [0.768, 5.451, 6.66], [4.069, 3.56, 10.55], [4.051, 6.741, 6.155], [10.912, 4.55, 2.616], [2.191, 0.39, 9.754], [5.145, 7.673, 9.584], [8.59, 2.771, 8.315], [6.261, 6.143, 0.168], [2.315, 4.032, 3.6], [10.619, 3.715, 7.756], [8.071, 3.229, 10.54], [12.03, 2.612, 11.242], [3.088, 9.75, 7.602], [8.402, 12.09, 6.359], [1.942, 4.207, 1.261], [8.946, 4.022, 1.607], [3.572, 3.436, 8.228], [2.919, 1.234, 7.643], [1.314, 2.176, 0.334], [2.191, 6.035, 4.922], [7.222, 6.722, 3.704]]}}, "run_times": ["melt and quenches on learned NEPs in LAMMPS, and an anneal on PET-MAD-S 1.6, 6 runs (113 to 119 atoms): 5,018 to 6,293 s each on 4 vCPUs (AMD EPYC).", "r²SCAN+rVV10 relaxation in VASP, 6 runs (113 to 119 atoms): 336 to 1,325 s each on 16 vCPUs (AMD EPYC).", "r²SCAN response to a field in VASP, with no result: 64 s on 16 vCPUs (AMD EPYC).", "r²SCAN+rVV10 elastic constants in VASP, 6 runs (113 to 119 atoms): 514 to 966 s each on 16 vCPUs (AMD EPYC, Intel Xeon).", "HSE06 levels in VASP, 4 runs (113 to 119 atoms): 66 to 95 s each on 16 vCPUs (AMD EPYC, Intel Xeon).", "r²SCAN optical spectrum in VASP, 4 runs (113 to 119 atoms): 215 to 362 s each on 16 vCPUs (AMD EPYC, Intel Xeon).", "r²SCAN response to a field in VASP, 3 runs (113 to 119 atoms): 749 to 1,468 s each on 16 vCPUs (AMD EPYC, Intel Xeon).", "r²SCAN+rVV10 force constants in VASP, 3 runs (113 to 119 atoms): 487 to 523 s each on 16 vCPUs (AMD EPYC)."]}